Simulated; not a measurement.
{"formula": "PdRh2Se4", "space_group": "C2/m", "property": "band gap", "method": {"name": "HSE06, without phonons or spin–orbit coupling", "program": "dft", "known_error": "In our tests HSE06 closed several narrow gaps, of up to 0.3 eV, and an optical one of 0.75 eV. A zero can also be false where the real crystal has a lower symmetry."}, "notes": ["The calculation keeps the crystal's symmetry, so it could miss a gap that needs orbitals or charges to order, or atoms to pair."], "structure": {"cell": {"a": 12.912, "b": 3.702, "c": 6.385, "beta": 117.83}, "sites": [["Pd", "2a", 0, 0, 0], ["Rh", "4i", 0.2624, 0, 0.2801], ["Se", "4i", 0.1273, 0, 0.4598], ["Se", "4i", 0.3594, 0, 0.0158]], "relaxed_in": "r²SCAN", "starting_structure": "a calculated one from the Alexandria database"}, "values": {"band_gap_eV": 0.0}, "ground_state": {"method": "r²SCAN", "program": "dft", "energy_above_hull_meV_per_atom": 46, "band_gap_eV": 0.0, "magnetic_order": "none"}, "run_times": {"this_property": ["HSE06 single point with band energies (7 atoms, 135 k-points, bands at 13 k-points): 24 s on 16 vCPUs (AMD EPYC).", "HSE06 single point (7 atoms, 135 k-points): 20 s on 16 vCPUs (AMD EPYC).", "Together these used 12 vCPU-minutes."]}}